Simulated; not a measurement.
{"fragment": "H2", "formula": "H2", "covered_by": "H*, 12 in the cell, or 10.7 a nm²", "face": "Mo(110)", "about": "Part of a network of reactions for the thermal atomic layer deposition of Mo on itself. The slab was cut from the crystal at rev-vdW-DF2's lattice (a = 3.149 Å), and is 6.7 Å thick, with its lowest 50% of atoms held. In rev-vdW-DF2's tests of this slab with Cl, CO and an adatom, a finer k-mesh than the energies' moved an energy of adsorption by up to 0.03 eV (1.5%), a wider cell (where the site was the same) by 0.02 eV (0.8%), and more held layers by 0.02 eV (0.9%), where the percentages are of those energies' mean size. ", "method": "Plane-wave PAW DFT in our DFT code. rev-vdW-DF2 made the structures and vibrations, from starts that learned potentials proposed, and r²SCAN+rVV10, optB88-vdW and RPBE are single points on those structures. optB88-vdW is close kin to rev-vdW-DF2, so their agreement shows little. RPBE has no dispersion, so it binds large fragments too weakly, to the slab and to each other. A star marks what is adsorbed. Energies are electronic, with no zero-point energy unless they say so. PET-MAD ran with D3 dispersion. The slab is Mo64, with its lowest 32 atoms held, in a cell of 1.12 nm² by 22.5 Å, with a dipole correction. Its k-mesh is 2×2 shifted for structures and 3×3 for energies, which are extrapolated from a Gaussian smearing of 0.2 eV. Each energy had a search for lower electronic states. rev-vdW-DF2's also tested for a magnet, and the other methods have spin only where it found one. In a bond or a structure the slab's atoms are marked (s) and the layer's (l), and z is from the slab's highest atom under the layer alone. Atoms count as bonded within 1.22 times the sum of their covalent radii plus 0.1 Å, and hollows of different stacking aren't told apart. Wavenumbers are with the slab held still, so by the reduced mass the stretch of a bond to one of its atoms is too low, by up to about half where that atom is much the lighter. The layer is held still too, so the stretch of a heavy atom's bond to one of its light atoms can be several times too low. The layer's copies are spectators, and whatever the equation names is added to them. Every structure has that same count, which stay whole on the slab but are arranged anew, and its energy is taken against the layer alone, as its own search arranged it, which needn't be the lowest way. What is added can squeeze the spectators into the rest of a small cell, which can cost more than on a wide face at this coverage. Only a metal atom that is added, bare or in a complex, may bond to spectators, and not if one of its ligands is their like. Any other bond to one counts as another species, and so as another step. Whether such a layer would form, or last at a process's temperature, isn't tested here.", "the_layer_alone_in_rev-vdW-DF2": {"copies_by_their_bonds": {"H to 3 Mo": 12}}, "known_errors": ["Against 9 binding energies of H, O and small molecules on Ru, Rh and Ir, derived from measurements, the mean absolute error was 0.33 eV (29% of the mean size) in rev-vdW-DF2, 0.49 (43%) in r²SCAN+rVV10, 0.33 (29%) in optB88-vdW and 0.29 (25%) in RPBE. In rev-vdW-DF2, all of them were too strong. RPBE's error is mostly that of NH₃ and two alkanes, which it binds too weakly or not at all. In rev-vdW-DF2, 7 differences between them of over 0.2 eV (0.61 on average) were 25% off, and 100% had the right sign. So rev-vdW-DF2 missed our pass mark (0.2 eV and 25%, with differences under 50% off and 85% right in sign). Trends between faces are barely tested. No measured case had a halogen, a precursor or a large ligand, or was on Mo or a compound.", "That check is of clean faces. Among spectators only two values were checked, water's binding among O on Ru and CO's barrier to burning among O on Rh (with 0.44 of a layer, against the measured 0.5), and the mean absolute error was 0.18 eV (20% of the mean size) in rev-vdW-DF2, 0.33 (37%) in r²SCAN+rVV10, 0.18 (21%) in optB88-vdW and 0.27 (30%) in RPBE. These are too few for a pass.", "A lower arrangement may exist. A fragment that is no step's reactant has seldom had such a start.", "Of 161 random states and tops on covered faces, a search twice as long from another seed found one lower by over 0.1 eV for 29 (18%), by 1.12 eV at most, and only a higher one for 25. It found one for 1 of the 2 that had none.", "In 14 random cases with no spin in the narrower cells, VASP's r²SCAN+rVV10 gave the saddles' heights over their two ends within 0.008 eV of this program's on average (1.0% of their mean size), and 0.04 eV at worst."], "search": "The learned potential PET-MAD relaxed 56 starts, and then 32 changes to the lowest. The starts brought the free molecule down onto the layer or into a hole in it, or took its poses from the clean face, so a lower form may lie behind a barrier. Some were set aside, as it left the surface (33 starts); it broke up (6 starts). Another learned potential relaxed the lowest again. DFT relaxed 4 of the proposed structures.", "reaction": "H2(g) → H2*", "its_energy_eV": {"covered": {"rev-vdW-DF2": -0.17, "r²SCAN+rVV10": -0.29, "optB88-vdW": -0.11, "RPBE": 0.04, "range": "0.33 eV, 216% of their mean size (0.18 eV without RPBE)", "signs": "differ, but only by RPBE's"}, "clean": {"rev-vdW-DF2": -0.4, "r²SCAN+rVV10": -0.49, "optB88-vdW": -0.35, "RPBE": -0.21}}, "rise_from_the_clean_face_eV": {"rev-vdW-DF2": 0.23, "r²SCAN+rVV10": 0.21, "optB88-vdW": 0.24, "RPBE": 0.25, "range": "0.04 eV, 17% of their mean size (0.03 eV without RPBE)", "signs": "agree"}, "entrance": "PET-MAD pressed the molecule through the layer onto the slab and lifted it off in several ways, and DFT relaxed only the highest point of the lowest one or two, with the height of its centre held and springs that keep its bonds from stretching far, which can raise it. A point whose layer then moved by over 0.8 Å is passed over, so the easiest way in may be lower. It lay 2.5 Å from the slab, and at 0.05 eV against the free molecule in rev-vdW-DF2. So no clear barrier over the gas was seen, but the potential may hide one further in.", "in_rev-vdW-DF2": {"bonded": "H to 1 Mo (×2)", "bonded_on_the_clean_face": "H to 1 Mo (×2)", "bonds_to_the_slab_Å": {"H1–Mo(s)": [1.92], "H2–Mo(s)": [1.92]}, "own_bonds_Å": {"H1–H2": 0.85}, "bader_charge_e": -0.12, "bader_charges_e": {"H1": -0.06, "H2": -0.06}, "work_function_eV": {"the_layer_alone": 4.84, "with_it": 4.71}, "wavenumbers_cm-1": "200 212 300 865 1461 2801", "to_the_nearest_spectators_Å": ["H1–H(l) 2.80", "H1–H(l) 3.33", "H1–H(l) 3.88"], "structure_Å": "H1 0.00 0.00 1.87; H2 -0.46 -0.72 1.89; Mo(s) -0.06 -0.50 0.02; H(l) -2.41 1.16 1.07; H(l) 3.00 1.20 1.08; H(l) -0.63 3.75 1.06"}, "doubts": ["Some of these results are doubtful; see the notes after them."], "notes_on_the_results": {"doubts": ["On PET-MAD 6 of 56 starts of H2* broke up, so it may split where it reaches the slab, as most of those starts put it in a ready hole in the layer. Its state is only the lowest that stayed whole.", "On PET-MAD 17 of 40 starts of H2* on the clean face broke up, so it may split as it lands. Its state is only the lowest that stayed whole."]}, "run_times": ["a search for a fragment's layers with the learned potential PET-MAD (90 atoms): 822 s on 16 vCPUs (AMD EPYC).", "anneals by molecular dynamics, and relaxations with a learned potential, and not DFT (76 atoms): 95 s on one shared H100.", "relaxations with a learned potential, and not DFT, 2 runs (76 to 78 atoms): 1 s each on one shared H100.", "rev-vdW-DF2 relaxation of a slab in our DFT code, 8 runs (76 to 78 atoms): 32 to 124 s each on 16 vCPUs (AMD EPYC).", "rev-vdW-DF2 single point on a slab in our DFT code, with a search for lower electronic states, 4 runs (76 to 78 atoms): 19 to 281 s each on 16 vCPUs (AMD EPYC).", "a search for a fragment's poses with the learned potential PET-MAD (66 atoms): 113 s on 16 vCPUs (AMD EPYC).", "a search for a fragment's poses among spectators with the learned potential PET-MAD, 2 runs (78 atoms): 219 to 267 s each on 16 vCPUs (AMD EPYC, Intel Xeon).", "r²SCAN+rVV10 single point on a slab in our DFT code, with a search for lower electronic states, 3 runs (76 to 78 atoms): 130 to 212 s each on 16 vCPUs (AMD EPYC).", "optB88-vdW single point on a slab in our DFT code, with a search for lower electronic states, 3 runs (76 to 78 atoms): 38 to 58 s each on 16 vCPUs (AMD EPYC).", "RPBE single point on a slab in our DFT code, with a search for lower electronic states, 3 runs (76 to 78 atoms): 30 to 43 s each on 16 vCPUs (AMD EPYC).", "rev-vdW-DF2 force constants of an adsorbate by finite differences in our DFT code (78 atoms): 97 s on 16 vCPUs (AMD EPYC).", "rev-vdW-DF2 relaxation with a molecule's height held in our DFT code, with the learned potential PET-MAD choosing the steps, 2 runs (78 atoms): 43 to 83 s each on 16 vCPUs (AMD EPYC)."]}